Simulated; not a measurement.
{"formula": "ZnGa2S4", "space_group": "I-4", "property": "infrared spectrum", "method": {"name": "r²SCAN, from the harmonic vibrations at Γ and the Born charges", "program": "dft", "known_error": "In our tests of r²SCAN on 200 measured infrared and Raman lines of 41 crystals, half of the frequencies were within 1.6% and nine in ten within 7%, soft ones worst, but no intensity was compared with a measurement."}, "notes": ["By symmetry, the optical modes are 3A, seen in Raman spectra alone; and 5B + 5E, seen in both Raman and infrared spectra.", "The lines are at their harmonic, transverse frequencies. Stability away from Γ wasn't calculated. Only some are described one by one, mostly the strongest. Intensities are areas, averaged over directions and for a mole of the formula as it's written. A relative one has the largest as 100. Brackets give the direction of the field that is absorbed. Only the main shares of the kinetic energy are given. A line with no motion named may still stretch bonds.", "The remaining notes are on the crystal's structure and ground state.", "The gap in r²SCAN is typically 20 to 30% too narrow, by our tests."], "structure": {"cell": {"a": 5.312, "c": 10.394}, "sites": [["Zn", "2a", 0, 0, 0], ["Ga", "2b", 0, 0, 0.5], ["Ga", "2c", 0, 0.5, 0.25], ["S", "8g", 0.241, 0.2503, 0.6301]], "relaxed_in": "r²SCAN", "starting_structure": "a calculated one from the Materials Project"}, "values": {"infrared_active_lines": 10, "strongest_line_cm-1": 323, "its_intensity_km_per_mol": 1055, "total_intensity_km_per_mol": 2130, "highest_polar_longitudinal_frequency_cm-1": 396, "lines": [{"frequency_cm-1": 110, "symmetry": "E (⊥ c)", "relative_intensity": 3, "raman_active": true, "kinetic_energy": "Zn 39%, S 31%, Ga 30%"}, {"frequency_cm-1": 172, "symmetry": "B (∥ c)", "relative_intensity": 10, "raman_active": true, "kinetic_energy": "Ga 59%, S 40%"}, {"frequency_cm-1": 258, "symmetry": "E (⊥ c)", "relative_intensity": 20, "raman_active": true, "kinetic_energy": "S 59%, Zn 26%, Ga 15%", "motion": "stretches Zn–S"}, {"frequency_cm-1": 277, "symmetry": "B (∥ c)", "relative_intensity": 17, "raman_active": true, "kinetic_energy": "S 44%, Ga 31%, Zn 25%", "motion": "stretches Zn–S"}, {"frequency_cm-1": 323, "symmetry": "E (⊥ c)", "relative_intensity": 100, "raman_active": true, "kinetic_energy": "S 64%, Ga 35%", "motion": "stretches Ga–S"}, {"frequency_cm-1": 340, "symmetry": "B (∥ c)", "relative_intensity": 31, "raman_active": true, "kinetic_energy": "S 82%, Ga 16%", "motion": "stretches Ga–S"}, {"frequency_cm-1": 357, "symmetry": "E (⊥ c)", "relative_intensity": 9, "raman_active": true, "kinetic_energy": "S 81%, Ga 19%", "motion": "stretches Ga–S"}, {"frequency_cm-1": 366, "symmetry": "B (∥ c)", "relative_intensity": 11, "raman_active": true, "kinetic_energy": "S 83%, Ga 17%", "motion": "stretches Ga–S"}], "all_absorbing_lines_cm-1": [110, 112, 140, 172, 258, 277, 323, 340, 357, 366], "their_relative_intensities": [3, 0, 1, 10, 20, 17, 100, 31, 9, 11]}, "ground_state": {"method": "r²SCAN", "program": "dft", "energy_above_hull_meV_per_atom": 0, "magnetic_order": "none"}, "notes_on_the_results": {"notes": ["The Born charges, as means over directions and each element's atoms, are 2.00 for Zn, 2.66 for Ga and −1.83 for S."]}, "run_times": {"this_property": ["r²SCAN DFPT Γ-point phonons, permittivity and Born charges with their ground state (7 atoms, 5×5×5 k-mesh, 6×6×6 k-mesh for the field's response in a reduced basis): 47 s on one H100 GPU."]}}